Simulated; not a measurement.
{"formula": "BaSrRhO3", "space_group": "C2/m", "property": "magnetocrystalline anisotropy and orbital moments", "method": {"name": "r²SCAN with spin–orbit coupling, by second variation with a local stand-in for r²SCAN's exchange–correlation kernel in the spins' response", "program": "dft", "known_error": "On 20 ferromagnetic metals in our tests, given their measured structures and orders, it had the measured easy direction for 15 and the anisotropy constant within a factor of two for 10, but another order can reverse its sign."}, "notes": ["These values belong to the calculated collinear order, which may well not be the real one, and another order would have others.", "The finest k-mesh has 1,800 points, with 113 empty bands and a smearing of 0.1 eV.", "An element's sites are numbered as they come in the structure.", "The remaining notes are on the crystal's structure and ground state.", "Without a U, r²SCAN can turn an insulating oxide or halide with moments into a metal.", "r²SCAN can give a metal moments that are too large, or that the real one lacks, and can choose the wrong order."], "caution": "The crystal's structure or ground state is in some doubt; see the notes after the results.", "structure": {"cell": {"a": 13.693, "b": 3.893, "c": 7.561, "beta": 105.91}, "sites": [["Ba", "4i", 0.1446, 0, 0.0747], ["Sr", "4i", 0.1501, 0, 0.5723], ["Rh", "4i", 0.5, 0, 0.2687], ["O", "4i", 0.0002, 0, 0.7287], ["O", "4i", 0.3412, 0, 0.6558], ["O", "4i", 0.3423, 0, 0.1876]], "relaxed_in": "r²SCAN", "starting_structure": "a calculated one from the Alexandria database"}, "values": {"anisotropy_constant_MJ_per_m3": null}, "ground_state": {"method": "r²SCAN", "program": "dft", "energy_above_hull_meV_per_atom": 29, "magnetic_order": "ferromagnetic", "kind_of_order_is_decided_in_this_method": false}, "notes_on_the_results": {"notes": ["None of the figures below is given as a value, since it is an oxide or a halide that comes out as a metal, which is often false and then spoils the anisotropy.", "Spin–orbit coupling is added to the collinear state by second variation. In r²SCAN the spin moments within atomic spheres are Rh 0.58, O1 0.25 μB. The net spin moment gives μ₀M = 0.12 T.", "The easiest direction comes out as [201]. Spins along c cost 0.60 meV per magnetic atom more, and along b, the hardest, 3.45. The barrier between the first two is K = 0.99 MJ/m³, to within about 0.36 from the k-points and their smearing.", "Orbital moments within atomic spheres, in second variation, with the spins along [201] and then along c, and positive where parallel to the atom's spin: Rh 0.111 and 0.025; O1 0.004 and 0.008; O2 0.003 and 0.002; O3 0.003 and 0.002 μB.", "The remaining notes are on the crystal's structure and ground state.", "The magnetic order is undecided, since the lowest states are too close to rank with confidence.", "The ground state leaves out spin–orbit coupling, which is strong on Rh, and can change or remove the moments, and with them the order and any gap."]}, "run_times": {"this_property": ["r²SCAN single point with force-theorem magnetic anisotropy, 2 runs (12 atoms, 225 k-points, spin-polarised): 46 s and 13 min (1,800-point k-mesh for the non-self-consistent bands) on 16 vCPUs (AMD EPYC).", "pymatgen, Ewald sums of magnetic dipoles: 2 s on 4 vCPUs (AMD EPYC).", "Together these used 3.7 vCPU-hours."]}}